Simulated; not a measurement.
{"material": "I4₁md NbP(001) on Ccce AuSn₄(010)", "family": "joints between two conductors", "design": {"substrate": "AuSn4", "film": "NbP", "fit": 1}, "method": "One abrupt interface between two stoichiometric slabs in vacuum, at 0 K, with the film strained to the substrate. Indices are on the axes of each space group's standard setting. Each crystal was relaxed beforehand in r²SCAN+rVV10 in VASP. The learned potential PET-MAD ranked its faces and endings, and with D3 chose the arrangement, and but for magnetic metals and some other magnets set the film's thinning and inner displacements and each slab's far face, which DFT holds as they are. On earlier builds of our DFT code (PAW, 480 eV, dipole correction), r²SCAN+rVV10 first relaxed up to 6 Å on each side of the interface, and the same atoms of each slab alone, for up to three pairs of endings. The reported pair is the one that then had the highest work of separation less the cost of its two cuts, which is the potential's less what the bare slabs gain in DFT. The (001) of NbP is cut with its metal outermost. Wherever its bare slab's outer plane isn't yet wholly of P, the method starts that slab again with its outer bilayer slid and turned over, so that each Nb lies over an atom of P in the next bilayer, and each P over one of Nb. The film is then joined to the substrate again. PET-MAD, with D3, tries 48 placings of the two relaxed slabs as rigid bodies, and r²SCAN+rVV10 relaxes the best. That cell ends 0.48 J/m² above the first, so the first is reported. In the reported joined cell, NbP's outer plane is still wholly of Nb. The other bare slab is the search's own, and may not be its lowest.", "check_against_measurements": {"summary": "The works were compared with published values for 30 pairs. The 6 pairs of solid elements, whose values rest on estimated surface energies, were 0.27 J/m² off (root mean square), but the 24 of a metal on a carbide, nitride or boride, mostly measured as liquid drops and then raised by 28% (the median by which the solid metals' calculated surface energies exceed their liquids' measured surface tensions), were 1.3 J/m² too high on average, and their differences hardly beat predicting none (1.15 against 1.26 J/m²). The work functions of 41 faces, nearly all of elements, were 0.31 eV off, and 0.11 eV too low on average. Works between other compounds, and the distance, are unchecked. About a fifth of the library was added after this comparison: most of its magnets, ordered alloys and semimetals, every crystal of over 24 atoms, and those with Pr, Nd or a noble gas.", "properties": {"work of separation": {"bar": "missed, with an error in a change of 1.18 J/m², against a bar of 0.45 and 1.44 for predicting no change", "least_change_taken_as_resolved": "1.45 J/m²"}, "contact potential": {"bar": "missed, with an error in a change of 0.41 eV, against a bar of 0.30 and 0.82 for predicting no change", "least_change_taken_as_resolved": "0.45 eV"}}}, "warnings": ["Nothing tests how far the two crystals would react in time, or whether this interface could be grown. Other faces, endings or oxygen contents can give very different values."], "caution": "Some of these results are doubtful; see the notes after them.", "substrate": {"formula": "AuSn4", "space_group": "Ccce", "lattice_lengths_A": [6.533, 11.803, 6.516], "face": "(010)", "cells_in_the_ending": 1, "outer_planes_before_relaxing": "Au, Sn₄ at 1.5 Å (the cut goes through a plane of Au₂, and leaves it partly filled, with Au)", "on_the_relaxed_bare_face": "each element's outermost atom lies at a depth of 0.0 Å for Au and 0.4 Å for Sn", "bare_work_function_eV": 4.35}, "film": {"formula": "NbP", "space_group": "I4_1md", "lattice_lengths_A": [3.334, 3.334, 11.399], "face": "(001)", "cells_in_the_ending": 1, "outer_planes_before_relaxing": "Nb, P at 0.9 Å, Nb at 2.8 Å", "on_the_relaxed_bare_face": "each element's outermost atom lies at a depth of 0.0 Å for P and 0.9 Å for Nb", "note": "The lattice lengths are the unstrained crystal's, and the bare levels the strained film's.", "bare_work_function_eV": 4.61}, "fit": "4 cells of NbP(001) on 1 of AuSn₄(010), with [100] along [001], in 42.6 Å² and 60 atoms; the film is strained by −2.0% and −2.3% in the plane and +2.1% along its normal", "values": {"work_of_separation_J_per_m2": 1.53, "shortest_distance_across_A": 2.79, "contact_potential_eV": 0.25}, "standard_errors": {}, "definitions": {"work_of_separation_J_per_m2": "The energy to part the interface into two relaxed slabs, with the film still strained.", "shortest_distance_across_A": "The shortest distance between an atom of the substrate and one of the film.", "contact_potential_eV": "The film's work function less the substrate's, on the bare faces that join."}, "search": ["the learned potential PET-MAD, with D3's dispersion, relaxed 32 placings, and has a work of separation of 2.96 J/m² for this one, against its own bare slabs", "AuSn₄ ends, before relaxing and in one cell of its face, in Au, Sn₄ at 1.5 Å (the cut goes through a plane of Au₂, and leaves it partly filled, with Au)", "NbP ends, before relaxing and in one cell of its face, in Nb, P at 0.9 Å, Nb at 2.8 Å"], "other_endings": [], "bonding": "shortest distance across 2.79 Å (Nb–Au, the film's atom first); contacts within 1.17 times their covalent radii and 0.7 Å of both atoms' shortest: Nb–Au 4.7 per nm² at 2.79–3.37 Å, Nb–Sn 23.5 per nm² at 2.82–3.26 Å", "structure": {"cell_A": [[6.516, 0.0, 0.0], [0.0, 6.533, 0.0], [0.0, 0.0, 38.4]], "symbols": "Au Sn Sn Sn Sn Sn Sn Sn Sn Au Au Sn Sn Sn Sn Sn Sn Sn Sn Au P Nb P Nb P Nb P Nb P Nb P Nb P Nb P Nb P Nb P Nb P Nb P Nb P Nb P Nb P Nb P Nb P Nb P Nb P Nb P Nb", "substrate_atoms": 20, "positions_from_the_learned_potential_A": [[6.51, 6.52, 7.11], [4.7, 4.67, 7.55], [1.81, 1.85, 7.55], [4.66, 1.82, 7.49], [1.85, 4.7, 7.49], [5.44, 5.46, 10.35], [1.08, 1.08, 10.35], [4.33, 2.19, 10.38], [2.18, 4.35, 10.38], [0.0, 3.27, 11.91], [3.26, 0.0, 11.91], [5.49, 1.02, 13.39], [1.14, 5.48, 13.72], [4.25, 4.27, 13.31], [2.1, 2.15, 13.49], [4.89, 0.95, 16.25], [0.17, 3.29, 16.32], [4.18, 4.69, 16.19], [1.39, 6.24, 16.73], [2.6, 2.36, 16.21], [4.6, 6.22, 31.29], [6.23, 4.59, 30.35], [4.6, 1.32, 28.41], [6.23, 6.22, 27.4], [2.97, 1.33, 25.5], [4.59, 6.22, 24.52], [2.97, 6.22, 22.6], [4.59, 4.59, 21.6], [4.57, 6.23, 19.67], [6.22, 4.63, 18.77], [1.34, 6.22, 31.29], [2.97, 4.59, 30.35], [1.34, 1.32, 28.41], [2.97, 6.22, 27.4], [6.23, 1.33, 25.5], [1.34, 6.22, 24.52], [6.22, 6.22, 22.6], [1.33, 4.58, 21.63], [1.33, 6.22, 19.75], [2.92, 4.58, 18.74], [4.6, 2.96, 31.29], [6.23, 1.32, 30.35], [4.6, 4.59, 28.41], [6.23, 2.96, 27.4], [2.97, 4.59, 25.5], [4.59, 2.96, 24.52], [2.97, 2.96, 22.6], [4.59, 1.33, 21.6], [4.6, 2.96, 19.66], [6.25, 1.32, 18.74], [1.34, 2.96, 31.29], [2.97, 1.32, 30.35], [1.34, 4.59, 28.41], [2.97, 2.96, 27.4], [6.23, 4.59, 25.5], [1.34, 2.96, 24.52], [6.21, 2.96, 22.6], [1.34, 1.33, 21.63], [1.32, 2.96, 19.71], [2.95, 1.31, 18.78]], "relaxed_positions_A": [[6.51, 6.52, 7.11], [4.7, 4.67, 7.55], [1.81, 1.85, 7.55], [4.66, 1.82, 7.49], [1.85, 4.7, 7.49], [5.44, 5.46, 10.35], [1.08, 1.08, 10.35], [4.33, 2.19, 10.38], [2.18, 4.35, 10.38], [0.0, 3.27, 11.91], [3.26, 0.0, 11.91], [5.52, 1.0, 13.36], [1.15, 5.51, 13.72], [4.25, 4.27, 13.27], [2.1, 2.15, 13.45], [4.88, 0.93, 16.22], [0.18, 3.24, 16.33], [4.2, 4.67, 16.17], [1.39, 6.23, 16.72], [2.62, 2.36, 16.18], [4.58, 6.21, 31.31], [6.21, 4.57, 30.37], [4.57, 1.31, 28.42], [6.2, 6.21, 27.42], [2.94, 1.31, 25.51], [4.57, 6.21, 24.53], [2.95, 6.21, 22.61], [4.57, 4.57, 21.59], [4.56, 6.21, 19.66], [6.2, 4.6, 18.74], [1.32, 6.21, 31.31], [2.95, 4.57, 30.37], [1.32, 1.31, 28.42], [2.95, 6.21, 27.42], [6.2, 1.31, 25.51], [1.31, 6.21, 24.53], [6.19, 6.21, 22.61], [1.31, 4.57, 21.63], [1.31, 6.21, 19.74], [2.89, 4.58, 18.7], [4.58, 2.94, 31.31], [6.21, 1.31, 30.37], [4.57, 4.58, 28.42], [6.2, 2.94, 27.42], [2.94, 4.58, 25.51], [4.57, 2.94, 24.53], [2.95, 2.95, 22.61], [4.57, 1.31, 21.59], [4.56, 2.95, 19.64], [6.24, 1.32, 18.72], [1.32, 2.94, 31.31], [2.95, 1.31, 30.37], [1.32, 4.58, 28.42], [2.95, 2.94, 27.42], [6.2, 4.58, 25.51], [1.31, 2.94, 24.53], [6.19, 2.94, 22.61], [1.32, 1.31, 21.63], [1.31, 2.94, 19.7], [2.94, 1.28, 18.73]], "largest_force_eV_per_A": 0.013}, "notes_on_the_results": {"warnings": ["The joined cell has rearranged, moving an atom of Au in AuSn₄ by 2.0 Å, and another search could end elsewhere.", "Alone, the slab of NbP has rearranged, moving an atom of Nb by 2.0 Å. Its bare levels are that slab's, and the work is measured against it.", "The new slab is one more start, and not a search of the face's reconstructions, and the second joined cell is one more placing. A lower joined cell would have a higher work, and could have another line-up and dipole. The comparison with measurements had each search's own bare slabs and joined cell, so it doesn't test a work that is found this way."]}, "run_times": ["structure search with the learned potential PET-MAD and D3 (60 atoms): 152 s on 16 vCPUs (AMD EPYC).", "r²SCAN+rVV10 relaxation of a slab in our DFT code, 3 runs (20 to 60 atoms): 48 to 180 s each on 16 vCPUs (AMD EPYC).", "r²SCAN+rVV10 single point of a slab in our DFT code, 3 runs (20 to 60 atoms): 27 to 172 s each on 16 vCPUs (AMD EPYC, Intel Xeon).", "r²SCAN+rVV10 single point of a slab in our DFT code, 2 runs (60 atoms): 82 to 127 s each on 16 vCPUs (AMD EPYC).", "r²SCAN+rVV10 single point of a slab in our DFT code, 3 runs (20 to 40 atoms): 20 to 131 s each on 8 vCPUs (AMD EPYC, Intel Xeon).", "r²SCAN+rVV10 relaxation of a slab in our DFT code (40 atoms): 97 s on 8 vCPUs (AMD EPYC).", "search of a film's placings with the learned potential PET-MAD and D3 (60 atoms): 53 s on 16 vCPUs (AMD EPYC).", "r²SCAN+rVV10 relaxation of a slab in our DFT code (60 atoms): 373 s on 16 vCPUs (AMD EPYC)."]}